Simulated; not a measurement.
{"formula": "La3Zn3SbSi2O14", "space_group": "P321", "property": "band gap", "method": {"name": "HSE06, without phonons or spin–orbit coupling, but for the values that name the coupling", "program": "dft"}, "notes": ["The change that spin–orbit coupling makes to the gap is from HSE06 made self-consistent with it."], "values": {"band_gap_eV": 5.22, "gap_type": "indirect", "valence_top_at": "H", "conduction_bottom_at": "Γ", "least_direct_gap_eV": 5.26, "least_direct_gap_at": "Γ", "band_gap_with_spin_orbit_eV": 5.22, "least_direct_gap_with_spin_orbit_eV": 5.26}, "structure": {"cell": {"a": 8.27, "c": 5.162}, "sites": [["La", "3e", 0.4244, 0, 0], ["Zn", "3f", 0.7575, 0, 0.5], ["Sb", "1a", 0, 0, 0], ["Si", "2d", "1/3", "2/3", 0.5578], ["O", "2d", "1/3", "2/3", 0.243], ["O", "6g", 0.0876, 0.2271, 0.2176], ["O", "6g", 0.1618, 0.682, 0.691]], "relaxed_in": "r²SCAN", "starting_structure": "a calculated one from the Open Quantum Materials Database"}, "ground_state": {"method": "r²SCAN", "program": "dft", "energy_above_hull_meV_per_atom": 2, "band_gap_eV": 3.99, "band_gap_with_spin_orbit_eV": 3.99, "magnetic_order": "none"}, "notes_on_the_results": {"on_the_method": {"known_error": "In our tests on crystals other than halides to which it gave 4 to 6 eV, HSE06 missed 14 measured band gaps by 0.4 eV on average, nearly always too narrow, and 28 edges of absorption by as much, either way."}}, "run_times": {"this_property": ["HSE06 single point with band energies, 2 runs (23 atoms): 27 s (16 k-points, bands at 1 k-point) and 50 s (36 k-points, bands at 3 k-points) on 16 vCPUs (AMD EPYC).", "HSE06+SOC single point with band energies (23 atoms, 16 k-points, bands at 1 k-point): 3.0 min on 32 vCPUs (AMD EPYC).", "Together these used 1.9 vCPU-hours."]}}